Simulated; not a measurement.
{"material": "amorphous As₅₀S₅₀", "family": "infrared chalcogenide glasses", "design": {"base": "As", "second": "S", "second_percent": 50, "third": null, "third_percent": 0, "fourth": null, "fourth_percent": 0}, "nominal_atomic_percent": {"As": 50.0, "S": 50.0}, "method": "One cell of this glass, which learned potentials quenched from the melt and DFT then relaxed. One cell's values scatter about the glass's. The melts were cooled under a load, which was chosen to bring six trial glasses near their measured densities. So fast a quench leaves more disorder than a real glass has, and the composition may really crystallise or unmix. VASP then calculated the cells in r²SCAN+rVV10 at one k-point, without spin. A cell counts as relaxed if no force is over 0.15 eV/Å. A learned potential proposes how the ions follow a strain or a field, and directions in which it slides are pinned. That can leave one cell's modulus a fifth too high. The moduli are Voigt's averages, an upper bound. Neighbours are counted within 0.4 Å of the sum of their covalent radii but not across four-membered rings, and their means are over the atoms. The mean bond length averages each kind of bond's median. The formation energy is from the elements' crystals and molecules, whose runs had their own cutoff and k-meshes, with no correction. The electrons' responses are plain r²SCAN's. The spectrum is of independent electrons on a finer mesh, with the empty bands raised by HSE06's shift. Tauc's line is fitted where α is 100,000 to 400,000 per cm. The index is at 1550 nm, from that spectrum alone. The index leaves out the defects' absorption, below the Tauc gap or under 0.25 eV in r²SCAN. A nearly gapless cell's index can be a fifth from the others'.", "check_against_measurements": {"summary": "Against measurements on chalcogenide films and glasses, this method's mean error, and its root-mean-square error in a change, were: density 3% low and 4% (32 cases, and 1 with no value); Young's modulus 14% low and 20% (32 cases); index 7% high and 11% (18 cases); dielectric constant κ 4% high and 24% (8 cases, and 2 with no value); Tauc gap 22% low and 29% (27 cases). Over amorphous materials of all sorts, they were 1% high and 2% for 50 bond lengths, and 1% high and 13% for 53 coordination numbers. Between like materials the Tauc gap did no better than predicting no change. There were too few cases to judge dielectric constant κ. No formation energy or thermal conductivity was compared.", "properties": {"density": {"bar": "met", "least_change_taken_as_resolved": "10%"}, "Young's modulus": {"bar": "missed, with an error in a change of 20%, against a bar of 13% and 44% for predicting no change", "least_change_taken_as_resolved": "22%"}, "refractive index": {"bar": "missed, with an error in a change of 11%, against a bar of 3.5% and 22% for predicting no change", "least_change_taken_as_resolved": "13%"}, "mean bond length": {"bar": "missed, with an error in a change of 2.7% among films, against a bar of 2% and 22% for predicting no change", "least_change_taken_as_resolved": "4%"}, "mean coordination number": {"bar": "missed, with an error in a change of 13% (15% among films), against a bar of 10% and 69% for predicting no change", "least_change_taken_as_resolved": "17%"}}, "failed": {"Tauc gap, between like materials": "an error in a change of 29%, against a bar of 9% and 24% for predicting no change"}}, "atoms_in_the_cell": {"As": 50, "S": 50}, "density_g_per_cm3": 3.352, "youngs_modulus_gpa": 16.592, "mean_coordination": 2.5, "mean_bond_length_angstrom": 2.324, "formation_energy_ev_per_atom": -0.043, "static_dielectric_constant": 8.666, "refractive_index": 2.609, "tauc_gap_ev": 1.904, "bulk_modulus_gpa": 12.976, "shear_modulus_gpa": 6.447, "electronic_dielectric_constant": 6.597, "hse06_gap_between_levels_at_gamma_ev": 2.077, "failures": [], "structure_from_the_learned_potential": {"cubic_cell_side_angstrom": 13.929, "positions_angstrom": {"As": [[6.609, 7.671, 3.171], [0.136, 6.003, 1.857], [1.494, 3.211, 1.729], [5.802, 9.819, 11.976], [11.409, 8.839, 8.691], [0.935, 5.458, 10.191], [2.544, 1.794, 5.454], [12.925, 8.326, 12.936], [6.546, 1.963, 9.005], [2.56, 2.74, 13.468], [12.709, 1.167, 5.968], [1.961, 10.496, 1.668], [9.324, 10.051, 3.967], [3.867, 4.786, 13.156], [10.749, 5.503, 12.748], [11.907, 7.346, 3.891], [1.23, 2.374, 8.401], [0.757, 9.923, 9.664], [2.043, 10.123, 4.167], [7.927, 5.18, 10.192], [5.66, 7.997, 7.733], [7.29, 0.05, 1.88], [10.978, 8.525, 0.63], [4.059, 8.111, 1.067], [8.25, 8.647, 9.846], [9.496, 2.26, 5.703], [11.845, 4.875, 4.393], [4.696, 4.964, 7.567], [8.939, 0.035, 13.811], [3.05, 11.865, 10.426], [9.758, 4.776, 5.726], [12.591, 5.671, 7.876], [3.067, 12.664, 2.165], [13.162, 12.195, 3.142], [1.067, 13.91, 2.992], [6.224, 6.882, 0.81], [5.967, 2.786, 5.615], [7.845, 2.707, 3.892], [6.444, 12.286, 12.31], [4.329, 1.435, 0.623], [3.661, 7.145, 4.996], [6.146, 2.072, 12.892], [8.236, 0.357, 10.019], [5.32, 4.626, 1.279], [6.456, 12.194, 4.155], [10.006, 8.066, 5.35], [9.25, 7.506, 13.1], [13.767, 1.939, 11.712], [11.43, 13.84, 8.616], [12.023, 13.375, 12.679]], "S": [[8.906, 6.719, 8.827], [7.111, 3.485, 0.423], [3.424, 13.368, 0.023], [6.561, 1.048, 6.948], [9.795, 8.948, 11.493], [10.968, 13.623, 0.77], [4.95, 9.233, 2.84], [1.996, 11.435, 8.467], [3.124, 1.324, 7.602], [6.587, 11.836, 1.892], [6.234, 6.227, 6.418], [0.704, 7.47, 0.187], [2.917, 5.331, 6.208], [12.083, 13.0, 6.609], [7.476, 10.446, 5.197], [13.762, 11.056, 1.3], [8.575, 11.874, 13.0], [0.108, 0.324, 13.294], [4.491, 10.058, 10.159], [11.517, 1.395, 11.592], [12.571, 10.713, 9.294], [13.385, 4.594, 6.013], [11.695, 2.051, 7.799], [0.813, 0.77, 9.992], [11.185, 1.664, 4.335], [2.476, 3.906, 9.548], [13.077, 4.185, 9.589], [1.819, 13.602, 5.093], [3.89, 8.785, 6.56], [13.546, 4.066, 0.768], [9.767, 4.242, 11.165], [4.633, 6.608, 9.205], [1.593, 7.895, 4.301], [8.262, 13.57, 3.912], [1.246, 11.049, 11.568], [9.426, 9.946, 8.456], [11.128, 6.638, 1.842], [13.896, 10.789, 4.707], [6.708, 12.606, 10.075], [8.428, 4.921, 3.904], [8.388, 8.782, 2.332], [2.331, 5.277, 2.177], [0.536, 6.816, 8.369], [5.149, 3.668, 11.676], [4.06, 9.723, 13.401], [4.543, 1.621, 4.32], [12.332, 6.636, 11.58], [8.025, 3.639, 8.512], [9.231, 13.508, 8.163], [11.844, 8.881, 6.431]]}}, "structure_relaxed_by_dft": {"cubic_cell_side_angstrom": 13.838, "positions_angstrom": {"As": [[6.647, 7.678, 3.168], [0.211, 6.016, 1.98], [1.697, 3.19, 1.993], [5.751, 9.684, 11.906], [11.304, 8.733, 8.649], [0.928, 5.593, 10.044], [2.503, 1.851, 5.349], [12.911, 8.203, 12.783], [6.455, 1.871, 8.981], [2.518, 2.711, 13.52], [12.66, 1.226, 6.012], [1.819, 10.402, 1.557], [9.306, 10.037, 3.966], [3.826, 4.724, 13.055], [10.762, 5.421, 12.57], [11.781, 7.227, 3.857], [1.254, 2.47, 8.326], [0.779, 9.868, 9.666], [2.021, 10.1, 4.067], [7.874, 5.152, 10.19], [5.667, 7.945, 7.679], [7.214, 0.08, 1.875], [10.967, 8.385, 0.599], [4.047, 8.049, 1.108], [8.174, 8.598, 9.803], [9.41, 2.24, 5.736], [11.642, 4.751, 4.35], [4.65, 4.92, 7.531], [8.899, 0.015, 13.686], [3.067, 11.856, 10.282], [9.622, 4.796, 5.753], [12.472, 5.554, 7.701], [2.994, 12.55, 2.013], [12.996, 12.144, 3.085], [0.999, 0.013, 2.774], [6.225, 6.842, 0.829], [5.926, 2.775, 5.554], [7.822, 2.672, 3.86], [6.433, 12.132, 12.245], [4.316, 1.299, 0.596], [3.646, 7.106, 4.991], [6.101, 2.009, 12.766], [8.195, 0.279, 9.949], [5.327, 4.566, 1.256], [6.33, 12.058, 4.155], [9.913, 8.015, 5.338], [9.211, 7.398, 13.003], [13.719, 2.067, 11.664], [11.377, 13.734, 8.639], [12.023, 13.358, 12.629]], "S": [[8.855, 6.664, 8.806], [7.104, 3.477, 0.313], [3.411, 13.195, 13.703], [6.582, 1.043, 6.892], [9.727, 8.917, 11.449], [10.909, 13.583, 0.79], [4.935, 9.197, 2.869], [1.971, 11.359, 8.378], [3.082, 1.318, 7.481], [6.454, 11.784, 1.866], [6.186, 6.184, 6.34], [0.728, 7.11, 0.028], [2.84, 5.342, 6.229], [12.19, 12.925, 6.691], [7.419, 10.337, 5.169], [13.524, 10.976, 1.233], [8.548, 11.724, 12.973], [0.189, 0.442, 13.227], [4.458, 9.96, 10.081], [11.475, 1.461, 11.57], [12.488, 10.587, 9.316], [13.301, 4.482, 5.866], [11.6, 2.061, 7.838], [0.907, 0.903, 9.954], [11.097, 1.645, 4.353], [2.501, 4.034, 9.45], [13.066, 4.19, 9.485], [1.721, 13.599, 4.899], [3.885, 8.759, 6.531], [13.476, 3.877, 1.344], [9.728, 4.14, 11.043], [4.602, 6.579, 9.154], [1.552, 7.897, 4.332], [8.094, 13.498, 3.946], [1.257, 11.155, 11.481], [9.345, 9.895, 8.414], [11.034, 6.476, 1.803], [13.768, 10.751, 4.624], [6.686, 12.424, 9.988], [8.376, 4.891, 3.842], [8.377, 8.833, 2.273], [2.387, 5.345, 2.331], [0.388, 6.882, 8.204], [5.029, 3.557, 11.552], [3.975, 9.567, 13.277], [4.512, 1.606, 4.259], [12.189, 6.669, 11.316], [7.818, 3.637, 8.475], [9.2, 13.396, 8.078], [11.783, 8.783, 6.387]]}}, "run_times": ["melt and quench on a learned NEP in LAMMPS, and an anneal on PET-MAD-S 1.6, 6 runs (100 atoms): 1,675 to 1,736 s each on 4 vCPUs (AMD EPYC).", "r²SCAN+rVV10 relaxation in VASP, 6 runs (100 atoms): 308 to 1,098 s each on 16 vCPUs (AMD EPYC, Intel Xeon).", "r²SCAN response to a field in VASP, 3 runs (100 atoms): 1,022 to 1,835 s each on 16 vCPUs (AMD EPYC, Intel Xeon).", "r²SCAN+rVV10 force constants in VASP, 3 runs (100 atoms): 373 to 433 s each on 16 vCPUs (AMD EPYC).", "r²SCAN+rVV10 elastic constants in VASP, 6 runs (100 atoms): 859 to 1,997 s each on 16 vCPUs (AMD EPYC, Intel Xeon).", "HSE06 levels in VASP, 4 runs (100 atoms): 149 to 229 s each on 16 vCPUs (AMD EPYC).", "r²SCAN optical spectrum in VASP, 4 runs (100 atoms): 409 to 986 s each on 16 vCPUs (AMD EPYC, Intel Xeon).", "r²SCAN response to a field in VASP, with no result: 3,885 s on 16 vCPUs (Intel Xeon)."]}